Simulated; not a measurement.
{"formula": "SrCaPbBr6", "space_group": "P4_2nm", "property": "electric field gradients and quadrupole couplings", "method": {"name": "r²SCAN+rVV10", "program": "dft", "known_error": "In our tests on 74 crystals, 83 quadrupole couplings of various elements lay typically 10% from the measured ones, and within 25% four times in five, though small ones can be far off."}, "notes": ["The gradients are for atoms at rest. Vzz is the tensor's principal value of largest size. A coupling is the size of eQVzz/h, for the isotope's tabulated quadrupole moment Q (Stone, IAEA, INDC(NDS)-0833, 2021). A site's number counts its element's sites in the structure's order.", "Spin–orbit coupling is left out, which can move the gradients at and beside Pb. In our tests it moved some heavy elements' by next to nothing, and Bi's in Bi₂Se₃ by over half.", "We haven't compared a gradient at Pb with measurement, so the known error doesn't cover it.", "The remaining notes are on the crystal's structure and ground state.", "Without spin–orbit coupling, the gap in r²SCAN+rVV10 of a halide of Tl or Pb is typically about 10% too narrow.", "With spin–orbit coupling a gap in r²SCAN+rVV10 is usually too narrow, so it needn't be nearer the real one than the gap without."], "caution": "Some of these results are doubtful; see the notes after them.", "values": {"sites": {"Sr": {"Vzz_1e21_V_per_m2": 1.62, "asymmetry": 0.81, "isotope": "87Sr", "quadrupole_coupling_size_MHz": 12.0, "highest_NQR_line_MHz": 1.89}, "Ca": {"Vzz_1e21_V_per_m2": -0.64, "asymmetry": 0.37, "isotope": "43Ca", "quadrupole_coupling_size_MHz": 0.632, "highest_NQR_line_MHz": 0.133}, "Pb": {"Vzz_1e21_V_per_m2": -3.71, "asymmetry": 0.74}, "Br1": {"Vzz_1e21_V_per_m2": -11.8, "asymmetry": 0.57, "Vzz_axis": "at right angles to c", "isotope": "79Br", "quadrupole_coupling_size_MHz": 88.1, "highest_NQR_line_MHz": 46.4}, "Br2": {"Vzz_1e21_V_per_m2": 12.2, "asymmetry": 0.97, "Vzz_axis": "towards a neighbouring Pb", "isotope": "79Br", "quadrupole_coupling_size_MHz": 90.8, "highest_NQR_line_MHz": 52.0}, "Br3": {"Vzz_1e21_V_per_m2": -13.0, "asymmetry": 0.83, "Vzz_axis": "at right angles to c", "isotope": "79Br", "quadrupole_coupling_size_MHz": 97.3, "highest_NQR_line_MHz": 53.9}}}, "structure": {"cell": {"a": 6.951, "c": 13.547}, "sites": [["Sr", "2a", 0, 0, 0], ["Ca", "2a", 0, 0, 0.3338], ["Pb", "2a", 0, 0, 0.6673], ["Br", "4c", 0.1932, 0.1932, 0.4938], ["Br", "4c", 0.1943, 0.1943, 0.1739], ["Br", "4c", 0.2056, 0.2056, 0.8332]], "relaxed_in": "r²SCAN+rVV10", "starting_structure": "a calculated one from the Alexandria database"}, "ground_state": {"method": "r²SCAN+rVV10", "program": "dft", "energy_above_hull_meV_per_atom": 45, "magnetic_order": "none"}, "notes_on_the_results": {"notes": ["By Löwdin's projections, Br1's p orbital along the axis of Vzz holds 1.90 electrons, and the two across it 1.78 each on average; Br2's p orbital along the axis of Vzz holds 1.73 electrons, and the two across it 1.87 each on average; Br3's p orbital along the axis of Vzz holds 1.90 electrons, and the two across it 1.78 each on average. These counts move charge from anions to cations, so they compare only between sites with like neighbours, and to about 0.03 electron. In our tests an imbalance of under 0.2 electron followed the gradient poorly.", "Where the asymmetry is near 1, Vzz's sign and axis say little."]}, "run_times": {"this_property": ["r²SCAN+rVV10 single point with electric field gradients (18 atoms, 64 k-points): 50 s on 4 vCPUs (Intel Xeon).", "r²SCAN+rVV10 single point (18 atoms, 64 k-points): 2.3 min on 4 vCPUs (Intel Xeon).", "Together these used 13 vCPU-minutes."]}}